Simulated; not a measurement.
{"property": "capture of carriers at a defect's level", "host": "β-Ga₂O₃", "formula": "Ga2O3", "space_group": "C2/m", "defect": "Zn on a site of Ga next to Zn on a site of Ga", "symbol": "Zn_Ga–Zn_Ga", "level": "(0/-1)", "lies_on": "site 1 of Ga's 2 kinds (4 O at a mean 1.84 Å in the crystal) and site 1 of Ga's 2 kinds (4 O at a mean 1.84 Å in the crystal)", "series": ["Capture at the levels of Zn_Ga–Zn_Ga in β-Ga₂O₃", "Capture at the (0/-1) level of Zn_Ga in β-Ga₂O₃, alone and with a neighbouring defect"], "method": "Every value is calculated by DFT, and not measured, in our plane-wave PAW DFT code. Each is under its method's name: the screened hybrid HSE06; DD-r²SCAN, which is r²SCAN with a share of 1/ε∞ = 0.265 of unscreened exact exchange; the middle-range hybrid HISS; or plain r²SCAN, whose gap is too narrow. The cell has 170 sites, on r²SCAN's lattice, with one mean-value k-point and smooth cutoffs centred on 510 eV (HSE06 and HISS) and 540 eV (DD-r²SCAN and r²SCAN). Each charge's start came from a search of many sites, shapes and spins in r²SCAN and HSE06, on an earlier build. HSE06 relaxed those starts. To find two states that a downhill path joins, one charge's structure is then given the other charge and relaxed. Each method relaxed both states at those spins, and followed each along the line through the minima, with closed shells kept unpolarised. Lower electronic states were searched for at both minima's structures, and not at the other points. The points take a looser SCF tolerance than the default, which moved a test's energy by under 0.2 meV. Where the carrier leaves its orbital on the defect, the difference of the two curves is extended as a straight line. Levels have Kumagai and Oba's correction (Phys. Rev. B 89, 195205), and count from that method's own band edges. The ions beyond the cell are added, as a second vibration that a point charge displaces, to the relaxation energies, Huang–Rhys factors, light, barriers and cross-sections. Cross-sections follow Alkauskas, Yan and Van de Walle (Phys. Rev. B 90, 075202), on each method's anharmonic curves. All take HSE06's electron–phonon coupling with the bands within 26 meV of the edge, uncorrected for the cell's charge, and a point charge's Sommerfeld factor at HSE06's harmonic mean mass. That analysis is by our own code. There is no spin–orbit coupling, dispersion term, vibrational entropy or narrowing of the gap by vibrations.", "lab_check": {"result": "This kind missed most of the marks that were set before it was compared with measurements. Only its levels passed. The figures are HSE06's, mostly for Si, Ge and GaN, and no gate oxide or silicon nitride was checked.", "levels": "Passed in HSE06 and DD-r²SCAN, and missed in the other two. 55 of 57 were found, and missed by 0.13 eV on average (10% of the gap), and by up to 0.67. DD-r²SCAN's missed by 0.13, HISS's by 0.18 and r²SCAN's by 0.28. Differences within a host missed by 0.14 eV, which is 90% of their mean size, though those over 0.2 eV had the right sign in 93% of pairs. The only three in oxides (Ga₂O₃ and ZnO) were all about 0.4 eV too shallow (34 to 71% of their depth). HSE06's gaps of GaN and AlN are 8% too narrow, and the other hybrids' 5 to 16% too wide. Oxides' gaps may be further off.", "relaxation_energies": "Missed. 20 were too large by 0.17 eV on average (53% of the measured mean), as an offset and not a factor, and the other hybrids' were larger still. In GaN about 0.07 eV of that comes from how the measured ones are defined. Changes within a host were good to 28%, and those over 0.1 eV had the right sign in 96% of pairs. Ten phonon energies were 37% too low, largely as they leave out the ions beyond the cell.", "light": "Missed. All 16 energies were too low, by 0.45 eV on average (17%; DD-r²SCAN's missed by 12% and HISS's by 11%) and by up to 1.3 in ZnO, though changes over 0.2 eV within a host all had the right sign. Ten widths in GaN were within 11% on average, but their order was unreliable.", "cross_sections": "Missed badly. 30 of 44 got a value. The 16 that release under three times their relaxation energy were off by a median factor of 10, and by up to 10⁵. The other 14 were off by a median factor of about 6,000, and by up to 10¹⁰ or more, nearly all too low, as were all 7 at attractive centres.", "barriers": "Missed. The cross-sections' own had a value for only 11, which missed by 0.02 eV on average, or as much as their size. Of the 16 classical barriers on the curves, 8 were under 0.1 eV, and the rest were 0.12 to 2.3 eV. So a high barrier or a small cross-section here doesn't show that the real capture is slow."}, "known_error": "A random sample, of 69 levels of 25 defects, was repeated in HSE06 in a cell about twice as large, at one k-point. In gaps over 2 eV the levels moved by 0.3% of the gap on average, the relaxation energies by 1.5% of their mean and the barriers by 5% of theirs. In narrower gaps those were 1.3%, 7% and 27%, the last mostly in a few cases. Cross-sections typically moved under twofold, but at worst by over 10⁵ (in Ge). By the later, fuller set of those repeats, about one in nine distances between the minima, and one in seven Huang–Rhys factors, moved by 10% or more. Searching 26 crossings in all coordinates changed their barriers by about 20% of their mean, and lowered 5 by over 0.1 eV. In a small cell, VASP's HSE06 repeated 172 sums of the two relaxation energies to 0.3% of their mean in the wider gaps, and to 0.5% in the narrower. In one more it ended in another electronic state, and was 55% higher. A barrier that rests on an extended curve is rough. Searching 61 defects again, with three times the random moves, found a lower state at 7 of their 183 stable charges (4%).", "definitions": "Q is the mass-weighted distance along the straight line from the higher charge's minimum (x = 0) to the lower's (x = 1). A charge's relaxation energy is its energy at the other's structure above its own minimum. Its phonon energy is from the cell's curvature along Q about that minimum, and its Huang–Rhys factor counts the phonons in its relaxation. A barrier on the curves is the least classical energy at which the two states meet, with the carrier at its band's edge. Tunnelling or a crossing off the line can make a real activation energy far lower, and a repulsive centre's field adds to it. Marcus's is (released − λ)²/4λ, for the mean relaxation energy λ, where the two are within twofold. A capture is inverted if it releases more than the final charge's relaxation energy. Light's energies are vertical ones, between the level and that band's edge. They're given where they lie in the gap and both charges keep the carrier on the defect, and don't show that it glows. A width is at half height, for a Gaussian. It takes one vibration along the line for all those in the cell, and so is narrower than they would give wherever soft and stiff ones both take part. A cross-section is for direct capture by many phonons alone, into one final structure, and is the coefficient over √(3kT/m), with the density-of-states mass. It leaves out capture through excited or hydrogen-like states, other vibrations, Auger capture and light, so a real one can be far larger. The carrier is taken to be in its band, though many oxides trap holes by themselves. A host's atom between the sites, with an empty site beside it, has sometimes just swung aside by about 1 Å, with its bonds whole. A small v is a vacancy.", "notes_with_values_in_HSE06_unless_they_name_another_method": ["In this host HSE06 traps a hole with no defect, about 0.24 eV from its band's edge. So a defect binds one only by as much as its level is deeper than that.", "Some of these results are doubtful; see the notes after them."], "band_gap_eV": {"HSE06": 4.21, "DD-r²SCAN": 5.54, "HISS": 5.39, "r²SCAN": 3.02}, "level_above_valence_band_eV": {"HSE06": 1.29, "DD-r²SCAN": 1.7, "HISS": 1.82, "r²SCAN": 0.14}, "distance_between_the_minima_u½Å": {"HSE06": 4.24, "DD-r²SCAN": 4.38, "HISS": 4.48, "r²SCAN": 4.1}, "longest_move_of_an_atom_Å": {"HSE06": 0.65, "DD-r²SCAN": 0.68, "HISS": 0.69, "r²SCAN": 0.62}, "part_of_each_relaxation_energy_from_ions_beyond_the_cell_eV": 0.3, "states": [{"charge": 0, "net_spin_μB": 0, "structure_in_HSE06": "One Zn lies on a 4-fold site of Ga, with 4 O at 1.88 to 2.14 Å. One Zn lies on a 4-fold site of Ga, with 4 O at 1.88 to 2.14 Å. Those two atoms are 3.14 Å apart. Of the host's other atoms, these have drawn together: O–O from 2.81 to 1.46 Å.", "relaxation_is_a_rough_one_from_an_extended_curve_in": "r²SCAN", "relaxation_energy_eV": {"HSE06": 2.09, "DD-r²SCAN": 2.49, "HISS": 3.04, "r²SCAN": 0.61}, "phonon_energy_meV": {"HSE06": 91, "DD-r²SCAN": 93, "HISS": 99, "r²SCAN": 78}, "Huang_Rhys_factor": {"HSE06": 23.0, "DD-r²SCAN": 27.0, "HISS": 31.0, "r²SCAN": 7.7}}, {"charge": -1, "net_spin_μB": 1, "structure_in_HSE06": "One Zn lies on a 4-fold site of Ga, with 4 O at 1.89 to 1.99 Å. One Zn lies on a 4-fold site of Ga, with 4 O at 1.89 to 1.99 Å. Those two atoms are 3.15 Å apart.", "relaxation_is_a_rough_one_from_an_extended_curve_in": "HSE06, DD-r²SCAN, HISS and r²SCAN", "relaxation_energy_eV": {"HSE06": 4.27, "DD-r²SCAN": 4.58, "HISS": 4.86, "r²SCAN": 3.8}, "phonon_energy_meV": {"HSE06": 28, "DD-r²SCAN": 31, "HISS": 31, "r²SCAN": 27}, "Huang_Rhys_factor": {"HSE06": 140.0, "DD-r²SCAN": 140.0, "HISS": 150.0, "r²SCAN": 130.0}}], "electron_capture": {"reaction": "Zn_Ga–Zn_Ga(0) + e⁻ → Zn_Ga–Zn_Ga(-1)", "centre": "neutral", "energy_released_eV": {"HSE06": 2.92, "DD-r²SCAN": 3.84, "HISS": 3.57, "r²SCAN": 2.89}, "barrier_rests_on_an_extended_curve_in": "HSE06, DD-r²SCAN, HISS and r²SCAN", "barrier_on_the_curves_eV": {"HSE06": "0.0 to 0.1, by where the extension begins", "DD-r²SCAN": 0.04, "HISS": "0.0 to 0.1, by where the extension begins", "r²SCAN": 0.07}, "Marcus's_barrier_eV": {"DD-r²SCAN": 0.01, "HISS": 0.01}, "no_cross_section": "No usable electron–phonon coupling was obtained."}, "hole_capture": {"reaction": "Zn_Ga–Zn_Ga(-1) + h⁺ → Zn_Ga–Zn_Ga(0)", "centre": "attractive", "energy_released_eV": {"HSE06": 1.29, "DD-r²SCAN": 1.7, "HISS": 1.82, "r²SCAN": 0.14}, "barrier_rests_on_an_extended_curve_in": "r²SCAN", "Marcus's_barrier_eV": {"DD-r²SCAN": 0.24, "HISS": 0.29}, "no_cross_section": "No usable electron–phonon coupling was obtained."}, "agreement_between_methods": {"the_level_lies": {"in the gap's lower half": "HSE06, DD-r²SCAN, HISS and r²SCAN"}, "the_lower_barrier_on_the_curves_is": {"the electron's": "DD-r²SCAN and r²SCAN"}, "the_electron's_capture_is": {"not inverted": "HSE06, DD-r²SCAN, HISS and r²SCAN"}, "the_hole's_capture_is": {"not inverted": "HSE06, DD-r²SCAN, HISS and r²SCAN"}, "range_of_λ_among_the_hybrids_as_percent_of_its_mean": 22}, "atoms_in_HSE06": {"orbital_that_takes_the_carrier": "By Löwdin's projections at x = 0.5 and one k-point, which can make like atoms differ, it has 46% on O7 (mostly p) and 31% on O8 (mostly p), and 3% on the half of the atoms that is furthest from the defect.", "bonds_and_near_distances_that_change_most_Å_from_0_to_-1": ["O7–O8 1.460 → 2.558", "Ga1–O8 2.348 → 1.991", "Ga2–O8 2.001 → 1.847", "Ga3–O8 2.000 → 1.847", "O7–Zn1 2.138 → 1.988", "O7–Zn2 2.137 → 1.986"], "columns": "atom | place at x = 0, in Å from the defect's middle | move to x = 1, in Å | moments at x = 0 and 1, in μB | Bader charges likewise", "nearest_atoms": ["Zn1 | 0.00 1.57 0.00 | 0.02 0.01 -0.04 | 0.00 0.02 | 1.34 1.35", "Zn2 | 0.00 -1.57 0.00 | 0.01 0.00 -0.03 | 0.00 0.02 | 1.34 1.35", "O1 | -0.35 1.50 -1.84 | -0.04 0.02 -0.04 | 0.00 0.01 | -1.32 -1.33", "O2 | -0.35 -1.50 -1.85 | -0.05 -0.02 -0.03 | 0.00 0.01 | -1.32 -1.33", "O3 | 1.14 3.08 0.31 | 0.01 0.02 -0.02 | 0.00 0.00 | -1.33 -1.33", "O4 | 1.15 -3.08 0.31 | 0.00 -0.01 -0.01 | 0.00 0.00 | -1.33 -1.33", "O5 | -1.36 1.50 1.37 | 0.04 0.02 -0.01 | 0.00 0.00 | -1.33 -1.33", "O6 | -1.35 -1.50 1.36 | 0.04 -0.02 -0.01 | 0.00 0.00 | -1.33 -1.33", "O7 | 1.03 0.00 1.02 | 0.12 0.00 -0.64 | 0.00 0.79 | -0.67 -0.80", "O8 | 0.73 0.00 2.45 | -0.19 0.00 0.41 | 0.00 0.09 | -0.75 -1.30", "Ga1 | -1.61 0.00 2.64 | 0.17 0.00 0.03 | 0.00 0.00 | 2.03 2.05", "Ga2 | 1.60 1.61 3.25 | -0.10 -0.09 0.01 | 0.00 0.00 | 1.97 1.98", "Ga3 | 1.60 -1.61 3.26 | -0.10 0.09 0.02 | 0.00 0.00 | 1.97 1.97"]}, "curves_in_HSE06": {"columns": "x | Q in u½Å | the cell's energy in eV above its own minimum, of Zn_Ga–Zn_Ga(0) | of Zn_Ga–Zn_Ga(-1). Brackets mark a point that the curve leaves out, as one charge's electrons are changing their state there or before it, and a dash one that wasn't obtained.", "points": ["-0.30 | -1.27 | 2.670 | (6.265)", "-0.24 | -1.01 | 1.451 | (5.047)", "-0.17 | -0.72 | 0.624 | (4.219)", "-0.12 | -0.53 | 0.307 | (3.899)", "0.00 | 0.00 | 0.000 | (3.547)", "0.17 | 0.71 | 0.299 | 2.291", "0.33 | 1.41 | 0.858 | 1.146", "0.50 | 2.12 | 1.345 | 0.525", "0.67 | 2.83 | 1.607 | 0.204", "0.83 | 3.53 | 1.721 | 0.048", "1.00 | 4.24 | 1.790 | 0.000", "1.28 | 5.44 | 1.960 | 0.140", "1.58 | 6.71 | (2.376) | 0.611", "1.88 | 7.95 | – | 1.403", "2.18 | 9.26 | – | 2.616"]}, "host_crystal": {"primitive_cell_Å": ["0.0000 3.0398 0.0000", "-1.3888 0.0000 5.6410", "6.1283 -1.5199 0.0022"], "supercell_matrix": [[-2, -2, -1], [-4, 1, 0], [1, -1, -2]], "nearest_image_Å": 12.6, "means_over_directions_in_r²SCAN": {"optical_permittivity": 3.78, "static_permittivity": 11.0, "mean_longitudinal_optical_phonon_meV": 80}, "masses_of_one_band_and_valley_in_HSE06": {"electron": {"density_of_states": 0.27, "harmonic_mean": 0.27}, "hole": {"density_of_states": 3.7, "harmonic_mean": 3.6}}}, "notes_on_the_results": {"notes_with_values_in_HSE06_unless_they_name_another_method": ["This Zn_Ga–Zn_Ga(0) lies 0.04 eV above the lowest that was found at that charge. The level between the two charges' lowest states is at 1.32 eV from the valence band's edge.", "In r²SCAN the search's lowest Zn_Ga–Zn_Ga(0) had a net spin of 2 μB, but that method's values here are at HSE06's spin.", "At the other charge's structure Zn_Ga–Zn_Ga(0) has a lower electronic state than the one whose values are given: by 0.87 eV in HSE06 (net spin 2 μB), 1.30 eV in DD-r²SCAN (net spin 2 μB) and 1.44 eV in HISS (net spin 2 μB).", "When the lowest Zn_Ga–Zn_Ga(0) was given an electron, it relaxed to a state 0.15 eV above the lowest Zn_Ga–Zn_Ga(-1).", "In HSE06, DD-r²SCAN and HISS an atom moves by over 0.6 Å, so one straight vibration describes the change only roughly.", "In r²SCAN a curve has a hump between the minima, so the straight line is a poor path, and its barriers, phonon energies and cross-sections may be far off."]}, "run_times": ["HSE06 relaxation and search for lower electronic states in our DFT code, 4 runs (170 atoms): 30 to 33 s each on one H100.", "HSE06 in our DFT code: both charges' relaxations, the points of both curves, and the searches for lower electronic states (170 atoms): 244 s on one H100.", "HSE06 relaxation of the perfect supercell, and band edges in the primitive cell, in our DFT code (170 atoms): 19 s on one H200.", "DD-r²SCAN in our DFT code: both charges' relaxations, the points of both curves, and the searches for lower electronic states (170 atoms): 417 s on one H100.", "DD-r²SCAN relaxation of the perfect supercell, and band edges in the primitive cell, in our DFT code (170 atoms): 17 s on one H200.", "HISS in our DFT code: both charges' relaxations, the points of both curves, and the searches for lower electronic states (170 atoms): 329 s on one H100.", "HISS relaxation of the perfect supercell, and band edges in the primitive cell, in our DFT code (170 atoms): 51 s on one H200.", "r²SCAN in our DFT code: both charges' relaxations, the points of both curves, and the searches for lower electronic states (170 atoms): 892 s on 32 vCPUs (Intel Xeon 6975P-C).", "r²SCAN relaxation of the perfect supercell, and band edges in the primitive cell, in our DFT code (170 atoms): 20 s on 32 vCPUs (AMD EPYC)."]}